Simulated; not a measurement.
{"formula": "Zr2NiRuBi2", "space_group": "I-42d", "property": "effective masses", "method": {"name": "r²SCAN without spin–orbit coupling or phonons, as the bare bands' conductivity masses, averaged over each edge's carriers at 300 K", "program": "The DFT code and BoltzTraP2 26.3.1", "known_error": "We have no test on the edges of a gap that may lie between d levels, whose masses depend strongly on the functional."}, "notes": ["A carrier's mass is the harmonic mean over directions.", "The distance to the next band is the least at one k-point, among the states within 0.1 eV of the edge.", "Spin–orbit coupling on its heavy atoms can change the masses markedly.", "Coordinates of k are in the reciprocal axes of the conventional cell.", "The remaining notes are on the crystal's structure and ground state.", "Without spin–orbit coupling, the gap in r²SCAN of a compound of Pb, Bi or Po can be far wider than the real one, as it is in PbTe and Bi₂Te₃."], "values": {"electron_mass_mₑ": 0.73, "electron_masses_by_direction_mₑ": {"in the ab plane": 0.61, "along c": 1.2}, "electron_density_of_states_mass_mₑ": 1.1, "effective_density_of_conduction_states_at_300_K_per_cm3": 3e+19, "conduction_bottom_at": "near k = (0, 0, 0.72)", "distance_to_the_next_conduction_band_eV": 0.0, "hole_mass_mₑ": 0.65, "hole_masses_by_direction_mₑ": {"in the ab plane": 0.68, "along c": 0.59}, "hole_density_of_states_mass_mₑ": 0.6, "effective_density_of_valence_states_at_300_K_per_cm3": 1.2e+19, "valence_top_at": "Γ", "distance_to_the_next_valence_band_eV": 0.1}, "structure": {"cell": {"a": 6.333, "c": 12.638}, "sites": [["Zr", "8d", 0.2538, 0.25, 0.125], ["Ni", "4a", 0, 0, 0], ["Ru", "4b", 0, 0, 0.5], ["Bi", "8d", 0.7592, 0.25, 0.125]], "relaxed_in": "r²SCAN", "starting_structure": "a calculated one from the Open Quantum Materials Database"}, "ground_state": {"method": "r²SCAN", "program": "dft", "energy_above_hull_meV_per_atom": 0, "magnetic_order": "none"}, "run_times": {"this_property": ["r²SCAN single point with band energies, 2 runs (12 atoms, 5×5×5 k-mesh): 15 s (bands at 1 k-point) and 25 s (bands at 27 k-points) on 4 vCPUs (AMD EPYC).", "r²SCAN single point with band energies, 5 runs (12 atoms, 5×5×5 k-mesh): from 24 s (bands at 198 k-points) to 35 s (bands at 320 k-points) on 16 vCPUs (AMD EPYC), summing to 2.3 min.", "BoltzTraP2, band interpolation and Boltzmann transport (12 atoms, 6 bands, 451 irreducible k-points): 14 s on 4 vCPUs (AMD EPYC).", "Together these used 41 vCPU-minutes."]}}